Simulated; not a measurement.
{"formula": "ScCo2", "space_group": "P6_3/mmc", "property": "magnetic ground state among collinear orders", "method": {"name": "r²SCAN", "program": "dft", "known_error": "On metals of V to Ni other than oxides and halides in our tests, it told rightly whether a magnet has a net moment or is an antiferromagnet in 82 of 96, made strong magnets' net moments 14% too large on average, and gave moments to 13 of 22 that have no magnetic order. Its competing phases and elements may have used any of our builds. Put on one zero, their energies agreed within 0.13 meV per atom in nine of ten, but about one magnetic run in fifty ended in another state."}, "notes": ["The moments are spins alone, and a site's is that within a sphere whose radius is about 0.4 of its atom's shortest bond.", "A label such as Co1 counts that element's sites, in the structure's order.", "Moments that are too large can reverse the polarisation's sign, as they do in iron.", "In our tests r²SCAN made most magnetic metals' net moments too large, a few by over half. A weak moment can be several times too large, and even a large one may not be real."], "caution": "Some of these results are doubtful; see the notes after them.", "values": {"magnetic_order": "ferromagnetic", "kind_of_order_is_decided_in_this_method": true, "net_moment_μB_per_formula_unit": 2.44, "magnetisation_T": 0.69, "site_moments_μB": {"Sc": -0.39, "Co1": 1.65, "Co2": 1.69}, "spin_polarisation_at_fermi_level_percent": -47, "list_of_orders": [{"order": "parallel spins", "energy_meV_per_magnetic_atom": 0}, {"order": "spins opposed in none of the Co2–Co2 pairs at 2.41 Å, none at 2.43 Å and half of the Co1–Co2 pairs at 2.47 Å", "energy_meV_per_magnetic_atom": 79}, {"order": "spins opposed in none of the Co2–Co2 pairs at 2.41 Å, 2/3 at 2.43 Å and 1/3 of the Co1–Co2 pairs at 2.47 Å", "energy_meV_per_magnetic_atom": 87}]}, "structure": {"cell": {"a": 4.847, "c": 8.111}, "sites": [["Sc", "4f", "1/3", "2/3", 0.0634], ["Co", "2a", 0, 0, 0], ["Co", "6h", 0.8326, 0.6652, 0.25]], "relaxed_in": "r²SCAN", "starting_structure": "a calculated one from the Open Quantum Materials Database"}, "ground_state": {"method": "r²SCAN", "program": "dft", "energy_above_hull_meV_per_atom": 0}, "notes_on_the_results": {"notes": ["By their coarse meshes of k-points, the list's energies can be several meV off.", "The polarisation is averaged over about 0.1 eV, and is negative since it favours the minority spin.", "The opposed moments on Sc are too small to count in the order's name, and over 0.5 μB they would make it ferrimagnetic.", "This is the lowest state found from 12 collinear starts. The list's distances and energies, per Co, are from rougher runs with fewer k-points, on the structure relaxed from parallel spins. With the two compared states relaxed and with the full k-points, the best other state (spins opposed in none of the Co2–Co2 pairs at 2.41 Å, 2/3 at 2.43 Å and 1/3 of Co1–Co2 at 2.47 Å) lies 66 meV per Co higher. The list leaves out further states, from +97 up."]}}